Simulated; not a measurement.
{"formula": "Li5Co2MnO8", "space_group": "P1", "property": "relaxed structure and formation energy", "method": {"name": "r²SCAN+U (U = 2.3 eV on Co and 1.7 eV on Mn)", "program": "dft", "known_error": "On oxides and halides with a U in our tests, it missed measured formation enthalpies by 0.03 eV per atom and volumes by 1% on average. Its competing phases and elements may have used any of our builds. Put on one zero, their energies agreed within 0.13 meV per atom in nine of ten, but about one magnetic run in fifty ended in another state."}, "notes": ["A learned potential took the relaxation's first steps, and DFT finished it. No distortion of lower symmetry was looked for, except any that an order of spins or orbitals brings, so the crystal may be unstable against one.", "The hull is built from a list of measured and predicted phases of these elements, in the same method. Most of those were relaxed by a learned potential and then loosely by DFT, which in a few left the potential's cell as it was.", "The energies of the metals with a U, and of O₂, F₂ and Cl₂, each have a shift that is fitted to measured formation enthalpies.", "A label such as Li1 counts that element's sites, in the structure's order.", "The formation energy is relative to bcc Li, Co's fitted energy, Mn's fitted energy and O₂'s fitted energy.", "The relaxed crystal is itself among the listed phases, one from the Materials Project.", "Its gap is called direct or indirect in the zone of the magnetic cell, which is twice as large as the crystal's primitive cell and folds its bands.", "In our tests on oxides, the gap in r²SCAN with a U missed measured ones by 0.5 eV on average, and was about as often too wide as too narrow.", "r²SCAN+U can choose the wrong magnetic order, or give one to a crystal that really has none."], "caution": "Some of these results are doubtful; see the notes after them.", "values": {"formation_energy_eV_per_atom": -1.869, "energy_above_hull_meV_per_atom": 10, "band_gap_eV": 1.64, "gap_is_direct": true, "least_direct_gap_eV": 1.64, "density_g_per_cm3": 4.34, "volume_Å3_per_atom": 8.03, "magnetic_order": "antiferromagnetic", "kind_of_order_is_decided_in_this_method": true, "net_moment_μB_per_formula_unit": 0.0, "dimensions_of_bonding": 3, "is_polar": true, "nearest_neighbours_Å": {"Co–O": 1.85, "Mn–O": 1.85, "Li–O": 1.99}, "neighbours": {"Li1, Li2, Li3 and Li4": "6 O at 2.00 to 2.17 Å [LiO₆ octahedron, angles 81 to 100°]", "Li5": "6 O at 1.99 to 2.06 Å [LiO₆ octahedron, angles 83 to 97°]", "Co1": "6 O at 1.91 to 1.94 Å [CoO₆ octahedron, angles 84 to 96°]", "Co2": "6 O (2 at 1.85, 2 at 1.89 and 2 at 1.91 Å) [CoO₆ octahedron, angles 85 to 95°]", "Mn": "6 O at 1.85 to 1.96 Å [MnO₆ octahedron, angles 83 to 95°]", "O1 and O4": "2 Co at 1.91 to 1.94 Å, 1 Mn at 1.96 Å and 3 Li at 2.09 to 2.17 Å", "O2, O3, O5 and O8": "1 Mn at 1.85 to 1.91 Å, 1 Co at 1.89 to 1.91 Å and 4 Li at 2.00 to 2.15 Å", "O6 and O7": "2 Co at 1.85 to 1.92 Å and 4 Li at 1.99 to 2.17 Å"}, "shortest_distances_of_other_pairs_Å": {"Li–Li": 2.72, "Co–Mn": 2.77, "Li–Co": 2.78, "Li–Mn": 2.8, "Co–Co": 2.81}, "lowest_mixture_of_other_formulas": [{"formula": "Li2CoO3", "space_group": "C2/m", "share_of_atoms": 0.375, "formation_energy_eV_per_atom": -1.682, "structure_is_from": "the Materials Project"}, {"formula": "Li2MnO3", "space_group": "C2/m", "share_of_atoms": 0.375, "formation_energy_eV_per_atom": -2.198, "structure_is_from": "the Materials Project"}, {"formula": "LiCoO2", "space_group": "R-3m", "share_of_atoms": 0.25, "formation_energy_eV_per_atom": -1.699, "structure_is_from": "the Materials Project"}], "energy_above_that_mixture_meV_per_atom": 10}, "structure": {"cell": {"a": 4.876, "b": 4.956, "c": 5.63, "alpha": 73.25, "beta": 89.95, "gamma": 80.88}, "sites": [["Li", "1a", 0, 0, 0], ["Li", "1a", 0.0041, -0.0011, 0.5065], ["Li", "1a", 0.5185, 0.9973, 0.744], ["Li", "1a", 0.5196, 0.9854, 0.2629], ["Li", "1a", 0.7606, 0.4951, 0.625], ["Co", "1a", 0.2601, 0.4943, 0.3794], ["Co", "1a", 0.7601, 0.495, 0.1319], ["Mn", "1a", 0.2605, 0.4956, 0.871], ["O", "1a", 0.1257, 0.2748, 0.183], ["O", "1a", 0.1557, 0.2656, 0.6911], ["O", "1a", 0.3643, 0.7252, 0.5731], ["O", "1a", 0.3949, 0.7147, 0.0731], ["O", "1a", 0.6211, 0.2756, 0.9502], ["O", "1a", 0.6263, 0.2722, 0.4177], ["O", "1a", 0.8958, 0.714, 0.3056], ["O", "1a", 0.8975, 0.7179, 0.8384]], "relaxed_in": "r²SCAN+U (U = 2.3 eV on Co and 1.7 eV on Mn)", "before_relaxation": {"source": "a calculated one from the Alexandria database", "space_group": "P1", "cell": {"a": 4.963, "b": 5.089, "c": 5.836, "alpha": 72.82, "beta": 89.85, "gamma": 80.57}, "sites": [["Li", "1a", 0, 0, 0], ["Li", "1a", 0.0037, 0.007, 0.5092], ["Li", "1a", 0.511, 0.986, 0.7508], ["Li", "1a", 0.5168, 0.9832, 0.2602], ["Li", "1a", 0.7574, 0.4943, 0.6277], ["Co", "1a", 0.2573, 0.494, 0.3905], ["Co", "1a", 0.7577, 0.4914, 0.126], ["Mn", "1a", 0.2574, 0.494, 0.8787], ["O", "1a", 0.1184, 0.2673, 0.1766], ["O", "1a", 0.153, 0.2601, 0.704], ["O", "1a", 0.3609, 0.7309, 0.5822], ["O", "1a", 0.3987, 0.7154, 0.0645], ["O", "1a", 0.6201, 0.2758, 0.9525], ["O", "1a", 0.6258, 0.2709, 0.4119], ["O", "1a", 0.8905, 0.7072, 0.2997], ["O", "1a", 0.8934, 0.715, 0.8414]]}}, "notes_on_the_results": {"notes": ["Through its 6 O, each Li shares edges with 6 to 8 Li, 2 to 4 Co and 1 to 2 Mn, and corners with 1 to 6 Li (Li–O–Li 169 to 172°), 0 to 4 Co and 0 to 2 Mn. Through its 6 O, each Co shares edges with 8 Li, 2 Co and 2 Mn, and corners with 6 Li. Through its 6 O, Mn shares edges with 8 Li and 4 Co, and corners with 6 Li.", "Another structure of this formula, one from the Materials Project in space group P2, is level with the crystal, and has nearly the same volume.", "Occupations of the d shells' natural orbitals, out of 1 for each spin, with U = 2.3 eV on Co and 1.7 eV on Mn: Co1, 0.99 × 3, 0.34, 0.33 in both spins; Co2, majority 1.00 × 3, 0.56, 0.50 and minority 0.99 × 2, 0.51, 0.34, 0.22; Mn, majority 1.00, 0.99 × 2, 0.49, 0.48 and minority 0.33 × 2, 0.14 × 2, 0.12.", "The electrons with a U may settle in several states, and this is the lowest that a search found in this cell."]}, "run_times": {"relaxation_and_ground_state": ["The learned potential PET-OMat, first guess at the structure, which DFT may not use (16 atoms): 11 s on 4 vCPUs (AMD EPYC).", "r²SCAN+U single point, 13 runs (16 atoms): from 7 s (48 k-points, light settings) to 64 s (72 k-points, spin-polarised) on 4 vCPUs, summing to 5.6 min.", "r²SCAN+U single point, 31 runs (spin-polarised): from 8 s (16 atoms, 72 k-points) to 2.8 min (32 atoms, 168 k-points) on 16 vCPUs, summing to 17 min.", "r²SCAN+U search for the lowest filling of the orbitals, 3 runs (spin-polarised, light settings): from 94 s (32 atoms, 12 k-points) to 11 min (16 atoms, 18 k-points) on 4 vCPUs (Intel Xeon), summing to 21 min.", "r²SCAN+U relaxation, 4 runs (spin-polarised): from 43 s (16 atoms, 336 k-points, 4 steps) to 3.0 min (32 atoms, 168 k-points, 6 steps) on 16 vCPUs, summing to 7.3 min.", "r²SCAN+U single point (16 atoms, 140 k-points, spin-polarised, light settings): 59 s on 16 vCPUs (Intel Xeon).", "r²SCAN+U single point with band energies, 3 runs (32 atoms, 168 k-points, spin-polarised): from 77 s (bands at 30 k-points) to 1.9 min (bands at 60 k-points) on 16 vCPUs (Intel Xeon), summing to 5.0 min.", "Together these used 9.8 vCPU-hours."]}}